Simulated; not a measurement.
{"formula": "YNi2SbO6", "space_group": "R3", "property": "magnetic ground state among collinear orders", "method": {"name": "r²SCAN+U (U = 2.4 eV on Ni)", "program": "dft", "known_error": "On oxides and halides with a U in our tests, it told rightly whether a magnet has a net moment or is an antiferromagnet in 158 of 184, missed measured ordered moments by 0.3 μB on average, and gave an order to 10 of 11 that really have none. Its competing phases and elements may have used one too. Put on one zero, their energies agreed within 0.13 meV per atom in nine of ten, but about one magnetic run in fifty ended in another state."}, "notes": ["The moments are spins alone, and a site's is that within a sphere whose radius is about 0.4 of its atom's shortest bond.", "A label such as Ni1 counts that element's sites, in the structure's order.", "The values with spin–orbit coupling rest on a further run, with no atom moved and the spins started along c. All the others leave it out.", "In our tests on oxides of divalent Mn or Ni, the gap in r²SCAN with a U was mostly too narrow, by up to 1.8 eV."], "caution": "Some of these results are doubtful; see the notes after them.", "structure": {"cell": {"a": 5.279, "c": 14.329}, "sites": [["Y", "3a", 0, 0, 0], ["Ni", "3a", 0, 0, 0.2065], ["Ni", "3a", 0, 0, 0.7131], ["Sb", "3a", 0, 0, 0.5122], ["O", "9b", 0.0075, 0.3516, 0.7807], ["O", "9b", 0.0625, 0.6958, 0.2723]], "relaxed_in": "r²SCAN+U (U = 2.4 eV on Ni)", "starting_structure": "a calculated one from the Alexandria database"}, "values": {"magnetic_order": "ferrimagnetic", "kind_of_order_is_decided_in_this_method": true, "net_moment_μB_per_formula_unit": 0.0, "site_moments_μB": {"Ni1": 1.67, "Ni2": -1.68}, "with_spin_orbit": {"sizes_of_spin_moments_μB": {"Ni": 1.68}}, "without_it_on_the_same_k_points": {"sizes_of_spin_moments_μB": {"Ni": 1.68}}, "list_of_orders": [{"order": "the ground state's order (spins opposed in all of the Ni1–Ni2 pairs at 3.82 Å and all at 3.93 Å)", "energy_meV_per_magnetic_atom": -24}, {"order": "spins opposed in none of the Ni1–Ni2 pairs at 3.82 Å and all at 3.93 Å", "energy_meV_per_magnetic_atom": -20}, {"order": "spins opposed in 2/3 of the Ni1–Ni2 pairs at 3.82 Å and 2/3 at 3.93 Å", "energy_meV_per_magnetic_atom": -15.9}, {"order": "spins opposed in 1/3 of the Ni1–Ni2 pairs at 3.82 Å and 2/3 at 3.93 Å", "energy_meV_per_magnetic_atom": -14.8}, {"order": "parallel spins", "energy_meV_per_magnetic_atom": 0}]}, "ground_state": {"method": "r²SCAN+U", "program": "dft", "energy_above_hull_meV_per_atom": 39}, "notes_on_the_results": {"notes": ["By their coarse meshes of k-points, the list's energies can be several meV off.", "Its opposed Ni moments are equal, as in an antiferromagnet, and it counts as ferrimagnetic only because no symmetry relates their sites. Spins are opposed in all of the Ni1–Ni2 pairs at 3.81 Å and in all at 3.93 Å.", "This is the lowest state found from nine collinear starts. The list's distances and energies, per Ni, are from rougher runs with fewer k-points, on the structure relaxed from parallel spins. With the two compared states relaxed and with the full k-points, this state lies 26 meV per Ni below parallel spins. The list leaves out further states, from −9.3 up."]}}